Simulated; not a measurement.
{"material": "amorphous SiO₂/largely crystalline HfO₂ with an oxide layer of 75% Ge and 25% Sr", "family": "dipole layers between amorphous silica and largely crystalline hafnia", "design": {"dopant": "Ge", "codopant": "Sr", "share": 25}, "added_cations_1e14_per_cm2": {"Ge": 5.44, "Sr": 1.81}, "method": "Learned potentials made this structure. NEP89 quenched the two films, and PET-MAD relaxed them, and then, with every mass set to 25 u, melted the middle of the stack at 5000 K, held it at 3200 K for 4.5 ps, cooled it to 1400 K in 9 ps and then to 100 K, and relaxed it. r²SCAN at 500 eV (PAW, Γ point, dipole correction) then relaxed it for up to 12 steps, towards 0.12 eV/Å. Atoms tagged 0 stayed where the potentials put them, and those tagged 2 moved as one body. The undoped stacks' and crystalline oxides' values were calculated beforehand in the DFT code, with the same PAW files. A threshold shift is the vacuum step of a blank, which is the same stack with a layer of HfO₂, less this stack's.", "check_against_measurements": "This method missed its check: for six elements, differences between mean shifts were 0.32 V off, where 0.25 was allowed and predicting no change gives 0.44. That supports a large change's direction, and not its size. The other quantities are unchecked. No measured shift was compared for Ge. Measured with Sr alone, in other stacks: the most negative of five caps of unknown dose (Kirsch et al., Applied Physics Letters, 2008), whose shifts were 0.25 to 0.6 V in size (Sivasubramani et al., VLSI Symposium 2007).", "limits": "There is no silicon channel, gate metal or fixed charge, and the layer was put at the interface by hand. The potentials have no explicit long-range electrostatics. PET-MAD's energies favour large dipoles more than r²SCAN's do, so it probably exaggerates differences between layers. The slab's free faces can set its gap. The melt's height is fixed by an assumed volume for each oxide, which the added thickness mostly repeats.", "note": "This is one small glass. Its step scatters from glass to glass by 0.6 to 1.2 V, depending on the layer, so only the mean of many is a prediction. A state's shares are as the DFT code divides it among the atoms, and another division would give other shares.", "zero_of_the_shifts": "The blank only adds HfO₂ to HfO₂, which should shift nothing, yet its vacuum step lies 0.26 ± 0.05 V from that of the stack with no layer, for an unknown cause. So the zero of these shifts is unsure by about that much, and those from the blank were mostly more negative than the measured ones.", "threshold_shift_of_all_cells_V": {"mean": -0.5, "standard_error": 0.07, "cells": 128, "mean_from_the_stack_with_no_layer": -0.235}, "r2SCAN": {"vacuum_step_hafnia_less_silica_eV": -0.702, "slab_gap_eV": 3.946, "highest_filled_state_shares": {"Si": 0.04, "O": 0.94, "Hf": 0.0, "Ge": 0.0, "Sr": 0.01}, "lowest_empty_state_shares": {"Si": 0.01, "O": 0.53, "Hf": 0.36, "Ge": 0.09, "Sr": 0.0}, "threshold_shift_V": -1.082, "largest_force_left_eV_per_angstrom": 0.115, "dopants": {"Ge": {"effective_coordination_number": 3.96, "oxygen_bond_angstrom": 1.742, "share_of_its_oxygens_on_Si": 0.24, "share_of_its_oxygens_on_Hf": 0.57}, "Sr": {"effective_coordination_number": 4.4, "oxygen_bond_angstrom": 2.467, "share_of_its_oxygens_on_Si": 0.8, "share_of_its_oxygens_on_Hf": 0.1}}, "Si_O_Si_bridges": 42, "oxygens_on_one_Si": 12, "O_O_bonds": 0}, "structure_from_the_learned_potentials": {"cell_angstrom": [10.5, 10.5, 29.0], "elements": "Si Si Si O O Si O Si O O O O O Si O Si O Si O O O Si O O Si O O O O O Si Si Si O Si Si O Si O O O O Si O Si O O O O O Si Si O O O Si Si O O O Si O O Si O O O O O O O O O O Hf O Hf Hf Hf O O Hf O O O O O O Hf Hf O Hf Hf O O Hf Hf O O Hf Hf Hf O O O Hf O Hf O Hf Hf O O O O O Hf O O Hf O O O O O O O O O O Hf O O O O O Hf O O Hf O O O Hf O O O O Ge Ge O O O Ge O O Sr O O Sr Ge O Ge O Ge O", "tags": "0111111110000101010111011111001000110011111001111100000000010000100101112111222211211221122121221212212121112212111211221111212112112221212222211111111111111111111111", "positions_angstrom": [[6.223, 4.49, 6.452], [5.984, 4.314, 9.542], [8.365, 2.787, 10.523], [2.938, 4.864, 11.23], [0.97, 7.529, 13.268], [1.697, 5.54, 10.479], [1.111, 4.867, 9.12], [10.387, 7.063, 12.107], [0.008, 8.175, 10.936], [4.187, 0.811, 5.801], [7.568, 8.087, 5.903], [6.368, 3.982, 7.98], [7.666, 4.291, 5.704], [6.514, 6.164, 15.317], [9.73, 7.758, 7.384], [5.242, 9.872, 11.046], [4.166, 2.169, 7.995], [5.765, 9.53, 13.905], [9.373, 4.705, 7.638], [6.568, 5.762, 18.372], [3.7, 9.81, 16.709], [3.732, 2.807, 14.401], [4.89, 8.663, 6.256], [8.461, 2.371, 12.056], [7.345, 7.268, 12.665], [5.434, 5.836, 9.586], [7.029, 7.165, 11.065], [6.831, 10.047, 10.682], [3.679, 10.112, 8.095], [10.27, 10.38, 7.112], [7.414, 0.082, 9.273], [9.988, 9.17, 8.125], [6.169, 7.696, 6.712], [6.127, 0.39, 8.277], [5.959, 7.337, 9.839], [3.552, 3.339, 11.25], [9.416, 6.224, 5.354], [9.2, 7.764, 5.849], [9.839, 3.231, 9.976], [2.498, 2.396, 10.598], [4.715, 8.471, 14.504], [0.422, 5.666, 11.5], [1.475, 8.445, 10.202], [8.571, 9.499, 8.802], [10.389, 3.931, 8.651], [4.877, 8.41, 10.418], [8.116, 1.515, 9.531], [7.396, 4.045, 10.305], [2.192, 7.018, 10.022], [7.05, 8.77, 13.225], [9.216, 4.729, 6.008], [3.746, 9.859, 6.475], [6.428, 7.874, 8.335], [5.076, 3.48, 5.846], [2.205, 9.547, 5.934], [0.645, 10.102, 5.778], [0.906, 2.618, 6.109], [0.977, 9.071, 8.746], [0.717, 1.18, 5.306], [4.932, 3.408, 10.342], [3.995, 2.358, 6.375], [5.842, 6.102, 6.413], [2.51, 2.918, 5.983], [4.596, 0.791, 8.758], [4.513, 0.632, 10.332], [0.59, 2.769, 7.729], [10.373, 3.712, 5.432], [2.289, 9.568, 10.928], [10.183, 8.895, 5.083], [6.554, 6.239, 13.665], [4.905, 10.094, 12.599], [0.276, 3.228, 13.432], [9.823, 4.685, 22.095], [1.024, 0.075, 15.973], [7.962, 4.325, 17.654], [9.176, 1.046, 14.42], [1.074, 0.55, 22.388], [6.323, 8.459, 23.485], [2.819, 3.212, 23.487], [6.323, 9.932, 22.095], [4.328, 3.415, 19.571], [9.779, 1.868, 19.828], [6.322, 1.96, 21.902], [0.905, 3.14, 19.399], [8.159, 2.529, 16.542], [4.571, 1.916, 23.86], [1.073, 1.92, 23.86], [4.657, 6.084, 20.206], [6.152, 2.183, 19.64], [9.822, 3.214, 23.487], [2.824, 9.935, 22.101], [7.819, 9.906, 18.706], [6.32, 3.211, 23.486], [6.225, 8.736, 18.671], [1.073, 7.168, 23.86], [9.826, 8.463, 23.489], [3.966, 7.9, 16.267], [2.823, 1.963, 21.901], [2.653, 3.945, 14.894], [4.572, 0.549, 22.386], [4.57, 5.797, 22.38], [6.38, 1.701, 16.228], [6.326, 7.209, 21.898], [2.459, 5.291, 18.342], [8.068, 1.916, 23.858], [9.812, 1.121, 16.28], [1.102, 8.185, 19.38], [2.836, 1.889, 19.733], [8.074, 7.166, 23.854], [1.072, 5.802, 22.384], [6.557, 7.207, 19.818], [1.069, 4.363, 23.913], [5.086, 2.881, 15.27], [0.383, 2.854, 16.306], [2.157, 7.48, 15.748], [4.571, 4.357, 23.908], [9.745, 7.329, 19.724], [0.946, 5.836, 20.265], [9.829, 1.965, 21.903], [2.823, 8.461, 23.487], [7.012, 7.663, 15.83], [2.812, 1.667, 17.768], [3.937, 7.236, 18.18], [6.026, 3.412, 17.785], [8.071, 4.358, 23.909], [8.201, 6.045, 20.3], [9.825, 9.935, 22.1], [7.934, 0.792, 20.279], [5.046, 6.004, 16.061], [6.322, 4.682, 22.095], [2.639, 7.053, 19.681], [8.219, 10.078, 16.549], [4.574, 7.164, 23.854], [2.821, 7.212, 21.9], [9.833, 7.214, 21.901], [8.199, 3.151, 19.368], [8.071, 5.797, 22.382], [8.258, 8.603, 20.247], [2.82, 4.685, 22.098], [8.072, 0.547, 22.387], [4.575, 9.606, 23.912], [8.071, 9.607, 23.912], [1.075, 9.611, 23.917], [4.691, 5.025, 18.275], [6.128, 0.246, 14.885], [8.912, 8.05, 17.963], [3.952, 2.933, 12.801], [9.88, 8.112, 15.27], [0.711, 7.043, 14.952], [9.833, 1.783, 13.009], [0.245, 5.412, 15.221], [8.932, 6.939, 12.758], [1.123, 0.851, 20.305], [8.522, 8.369, 16.281], [9.856, 5.362, 18.171], [7.584, 5.106, 15.857], [0.988, 1.005, 9.885], [3.046, 1.335, 14.787], [0.321, 0.694, 12.147], [2.152, 9.996, 13.225], [0.852, 4.746, 18.806], [6.382, 0.899, 18.113], [2.619, 0.615, 16.408], [9.635, 0.661, 18.304], [0.901, 3.807, 14.946], [4.555, 0.91, 20.231]]}, "structure_after_r2SCAN": {"cell_angstrom": [10.5, 10.5, 29.0], "elements": "Si Si Si O O Si O Si O O O O O Si O Si O Si O O O Si O O Si O O O O O Si Si Si O Si Si O Si O O O O Si O Si O O O O O Si Si O O O Si Si O O O Si O O Si O O O O O O O O O O Hf O Hf Hf Hf O O Hf O O O O O O Hf Hf O Hf Hf O O Hf Hf O O Hf Hf Hf O O O Hf O Hf O Hf Hf O O O O O Hf O O Hf O O O O O O O O O O Hf O O O O O Hf O O Hf O O O Hf O O O O Ge Ge O O O Ge O O Sr O O Sr Ge O Ge O Ge O", "tags": "0111111110000101010111011111001000110011111001111100000000010000100101112111222211211221122121221212212121112212111211221111212112112221212222211111111111111111111111", "positions_angstrom": [[6.223, 4.49, 6.452], [5.985, 4.319, 9.539], [8.363, 2.797, 10.537], [2.958, 4.886, 11.219], [0.977, 7.532, 13.248], [1.705, 5.542, 10.472], [1.123, 4.853, 9.121], [10.391, 7.065, 12.097], [0.01, 8.172, 10.923], [4.187, 0.811, 5.801], [7.568, 8.087, 5.903], [6.368, 3.982, 7.98], [7.666, 4.291, 5.704], [6.526, 6.17, 15.297], [9.73, 7.758, 7.384], [5.233, 9.865, 11.038], [4.166, 2.169, 7.995], [5.763, 9.534, 13.893], [9.373, 4.705, 7.638], [6.569, 5.775, 18.351], [3.71, 9.816, 16.687], [3.765, 2.839, 14.409], [4.89, 8.663, 6.256], [8.478, 2.413, 12.076], [7.345, 7.265, 12.65], [5.424, 5.836, 9.575], [7.031, 7.158, 11.05], [6.82, 10.033, 10.675], [3.679, 10.112, 8.095], [10.27, 10.38, 7.112], [7.413, 0.081, 9.277], [9.988, 9.17, 8.125], [6.169, 7.696, 6.712], [6.127, 0.39, 8.277], [5.956, 7.333, 9.833], [3.577, 3.365, 11.276], [9.416, 6.224, 5.354], [9.2, 7.764, 5.849], [9.832, 3.229, 9.969], [2.512, 2.398, 10.675], [4.707, 8.477, 14.484], [0.431, 5.669, 11.49], [1.477, 8.446, 10.196], [8.571, 9.499, 8.802], [10.389, 3.931, 8.651], [4.868, 8.401, 10.415], [8.1, 1.515, 9.564], [7.393, 4.055, 10.308], [2.189, 7.02, 9.999], [7.04, 8.765, 13.203], [9.216, 4.729, 6.008], [3.746, 9.859, 6.475], [6.428, 7.874, 8.335], [5.076, 3.48, 5.846], [2.205, 9.547, 5.934], [0.645, 10.102, 5.778], [0.906, 2.618, 6.109], [0.977, 9.071, 8.746], [0.717, 1.18, 5.306], [4.933, 3.407, 10.331], [3.995, 2.358, 6.375], [5.842, 6.102, 6.413], [2.51, 2.918, 5.983], [4.596, 0.791, 8.758], [4.504, 0.629, 10.329], [0.59, 2.769, 7.729], [10.373, 3.712, 5.432], [2.287, 9.563, 10.936], [10.183, 8.895, 5.083], [6.561, 6.23, 13.644], [4.904, 10.102, 12.588], [0.333, 3.227, 13.436], [9.847, 4.681, 22.07], [1.054, 0.118, 15.931], [7.976, 4.347, 17.654], [9.172, 1.08, 14.43], [1.098, 0.546, 22.362], [6.347, 8.455, 23.459], [2.843, 3.208, 23.462], [6.347, 9.928, 22.07], [4.345, 3.408, 19.554], [9.804, 1.864, 19.808], [6.346, 1.956, 21.877], [0.928, 3.139, 19.385], [8.187, 2.541, 16.554], [4.595, 1.912, 23.835], [1.097, 1.916, 23.835], [4.671, 6.082, 20.185], [6.17, 2.186, 19.62], [9.847, 3.21, 23.462], [2.848, 9.931, 22.076], [7.833, 9.908, 18.678], [6.344, 3.207, 23.461], [6.236, 8.746, 18.652], [1.097, 7.164, 23.835], [9.85, 8.459, 23.464], [3.971, 7.905, 16.248], [2.847, 1.959, 21.876], [2.679, 3.963, 14.914], [4.597, 0.545, 22.361], [4.594, 5.793, 22.355], [6.415, 1.713, 16.218], [6.35, 7.205, 21.873], [2.488, 5.283, 18.296], [8.093, 1.912, 23.833], [9.837, 1.144, 16.277], [1.124, 8.167, 19.335], [2.864, 1.879, 19.714], [8.098, 7.162, 23.828], [1.096, 5.798, 22.359], [6.576, 7.209, 19.791], [1.093, 4.359, 23.888], [5.119, 2.903, 15.275], [0.406, 2.882, 16.314], [2.153, 7.51, 15.736], [4.595, 4.353, 23.883], [9.773, 7.321, 19.698], [0.981, 5.816, 20.232], [9.853, 1.961, 21.878], [2.848, 8.457, 23.462], [7.023, 7.678, 15.787], [2.856, 1.689, 17.738], [3.95, 7.233, 18.154], [6.046, 3.418, 17.771], [8.095, 4.354, 23.884], [8.226, 6.039, 20.262], [9.849, 9.931, 22.075], [7.961, 0.786, 20.255], [5.059, 6.014, 16.029], [6.346, 4.678, 22.07], [2.659, 7.048, 19.657], [8.243, 10.08, 16.53], [4.598, 7.16, 23.828], [2.846, 7.208, 21.875], [9.858, 7.21, 21.876], [8.217, 3.152, 19.346], [8.096, 5.793, 22.357], [8.293, 8.604, 20.205], [2.844, 4.681, 22.073], [8.097, 0.543, 22.362], [4.599, 9.602, 23.886], [8.095, 9.603, 23.887], [1.099, 9.607, 23.892], [4.7, 5.022, 18.249], [6.14, 0.244, 14.872], [8.922, 8.008, 17.921], [4.019, 3.002, 12.818], [9.89, 8.157, 15.225], [0.711, 7.066, 14.936], [9.848, 1.808, 13.023], [0.252, 5.43, 15.189], [8.935, 6.943, 12.738], [1.148, 0.85, 20.276], [8.534, 8.371, 16.252], [9.888, 5.343, 18.145], [7.604, 5.127, 15.854], [1.014, 1.017, 9.911], [3.082, 1.361, 14.761], [0.314, 0.706, 12.155], [2.141, 10.005, 13.238], [0.887, 4.736, 18.769], [6.413, 0.911, 18.096], [2.653, 0.64, 16.379], [9.661, 0.665, 18.281], [0.928, 3.828, 14.953], [4.577, 0.902, 20.207]]}, "run_times": ["melt and quench of 2 cells with the learned potential PET-MAD, 64 runs (166 atoms): 2,012 to 7,295 s each on 4 vCPUs (AMD EPYC, Intel Xeon).", "r²SCAN relaxation, 128 runs (166 atoms): 103 to 1,021 s each on 16 vCPUs (AMD EPYC, Intel Xeon).", "HSE06 single point, 4 runs (166 atoms): 735 to 802 s each on 16 vCPUs (AMD EPYC, Intel Xeon)."]}